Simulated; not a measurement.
{"formula": "K2HgCdBr6", "space_group": "R3", "property": "band gap", "method": {"name": "HSE06, without phonons or spin–orbit coupling, but for the values that name the coupling", "program": "dft", "known_error": "In our tests on 31 oxides and halides of Zn, Cd, Ga, In, Ge, Sn or Sb, HSE06's gap was nearly always narrower than the measured one, by 0.55 eV on average."}, "notes": ["The change that spin–orbit coupling makes to the gap is from HSE06 made self-consistent with it."], "values": {"band_gap_eV": 1.77, "gap_type": "direct", "valence_top_at": "Γ", "conduction_bottom_at": "Γ", "least_direct_gap_eV": 1.77, "band_gap_with_spin_orbit_eV": 1.71, "least_direct_gap_with_spin_orbit_eV": 1.71}, "structure": {"cell": {"a": 7.725, "c": 18.312}, "sites": [["K", "3a", 0, 0, 0], ["K", "3a", 0, 0, 0.4982], ["Hg", "3a", 0, 0, 0.235], ["Cd", "3a", 0, 0, 0.7342], ["Br", "9b", 0.0839, 0.7474, 0.8112], ["Br", "9b", 0.0868, 0.3433, 0.3116]], "relaxed_in": "r²SCAN+rVV10", "starting_structure": "a calculated one from the Alexandria database"}, "ground_state": {"method": "r²SCAN+rVV10", "program": "dft", "energy_above_hull_meV_per_atom": 52, "band_gap_eV": 1.28, "band_gap_with_spin_orbit_eV": 1.23, "magnetic_order": "none"}, "run_times": {"this_property": ["HSE06 single point, 2 runs (10 atoms): 6 s (16 k-points) and 31 s (4×4×4 k-mesh) on 16 vCPUs (Intel Xeon).", "HSE06+SOC single point (10 atoms, 16 k-points): 63 s on 16 vCPUs (Intel Xeon).", "Together these used 27 vCPU-minutes."]}}